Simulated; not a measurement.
{"formula": "PtAg2Zn5", "space_group": "I4/mmm", "property": "relaxed structure and formation energy", "method": {"name": "r²SCAN", "program": "dft", "known_error": "On alloys and other crystals with few anions or none in our tests, it missed measured formation enthalpies by 0.05 eV per atom and volumes by 1.5% on average. Its competing phases and elements may have used any of our builds. Put on one zero, their energies agreed within 0.13 meV per atom in nine of ten, but about one magnetic run in fifty ended in another state."}, "notes": ["A learned potential took the relaxation's first steps, and DFT finished it. No distortion of lower symmetry was looked for, except any that an order of spins or orbitals brings, so the crystal may be unstable against one.", "The values with spin–orbit coupling rest on a further run, with no atom moved. All the others leave it out.", "The hull is built from a list of measured and predicted phases of these elements, in the same method. Most of those were relaxed by a learned potential and then loosely by DFT, which in a few left the potential's cell as it was.", "In our tests the cohesive energies of 22 transition metals missed by 0.4 eV per atom on average, and a compound carries its elements' errors in proportion.", "The states at the Fermi level are averaged over about 0.1 eV.", "A label such as Zn1 counts that element's sites, in the structure's order.", "The formation energy is relative to fcc Pt, fcc Ag and hcp Zn.", "Our list of phases has no other structure of this formula, so none was compared."], "structure": {"cell": {"a": 4.007, "c": 14.705}, "sites": [["Pt", "2a", 0, 0, 0], ["Ag", "4e", 0, 0, 0.2494], ["Zn", "2b", 0, 0, 0.5], ["Zn", "8g", 0, 0.5, 0.119]], "relaxed_in": "r²SCAN", "before_relaxation": {"source": "a calculated one from the Alexandria database", "space_group": "I4/mmm", "cell": {"a": 3.984, "c": 15.491}, "sites": [["Pt", "2a", 0, 0, 0], ["Ag", "4e", 0, 0, 0.2513], ["Zn", "2b", 0, 0, 0.5], ["Zn", "8g", 0, 0.5, 0.1193]]}}, "values": {"formation_energy_eV_per_atom": -0.214, "energy_above_hull_meV_per_atom": 31, "cohesive_energy_eV_per_atom": 2.56, "band_gap_eV": 0.0, "states_at_fermi_level_per_eV_per_atom": 0.25, "unenhanced_sommerfeld_coefficient_mJ_per_K2_per_mol_of_atoms": 0.59, "density_g_per_cm3": 10.38, "volume_Å3_per_atom": 14.76, "magnetic_order": "none", "formation_energy_with_spin_orbit_eV_per_atom": -0.207, "band_gap_with_spin_orbit_eV": 0.0, "states_at_fermi_level_with_spin_orbit_per_eV_per_atom": 0.26, "dimensions_of_bonding": 3, "is_polar": false, "nearest_neighbours_Å": {"Pt–Zn": 2.66, "Zn–Zn": 2.66, "Ag–Zn": 2.77}, "neighbours": {"Pt": "12 Zn (8 at 2.66 and 4 at 2.83 Å) [cuboctahedron]", "Ag": "8 Zn (4 at 2.77 and 4 at 2.78 Å) and 4 Ag at 2.83 Å [cuboctahedron]", "Zn1": "8 Zn at 2.66 Å and 4 Pt at 2.83 Å [cuboctahedron]", "Zn2": "2 Pt at 2.66 Å, 6 Zn (2 at 2.66 and 4 at 2.83 Å) and 4 Ag (2 at 2.77 and 2 at 2.78 Å) [cuboctahedron]"}, "shortest_distances_of_other_pairs_Å": {"Pt–Ag": 3.67}, "lowest_mixture_of_other_formulas": [{"formula": "Ag2Zn", "space_group": "P-62m", "share_of_atoms": 0.375, "formation_energy_eV_per_atom": -0.038, "structure_is_from": "Alexandria"}, {"formula": "Pt2Zn11", "space_group": "I-43m", "share_of_atoms": 0.325, "formation_energy_eV_per_atom": -0.306, "structure_is_by_analogy": true}, {"formula": "PtZn3", "space_group": "I4/mmm", "share_of_atoms": 0.3, "formation_energy_eV_per_atom": -0.441, "structure_is_from": "the Materials Project"}], "energy_above_that_mixture_meV_per_atom": 31}, "notes_on_the_results": {"notes": ["No lower state came from starting with parallel or opposed spins."]}, "run_times": {"relaxation_and_ground_state": ["The learned potential PET-MAD, first guess at the structure, which DFT may not use (8 atoms): 15 s on 4 vCPUs (AMD EPYC).", "r²SCAN single point, 9 runs: from 7 s (8 atoms, 72 k-points, spin-polarised) to 27 s (16 atoms, 196 k-points, spin-polarised, light settings) on 4 vCPUs (AMD EPYC), summing to 1.9 min.", "r²SCAN single point, 2 runs (16 atoms, spin-polarised, light settings): 11 s (200 k-points) and 22 s (288 k-points) on 16 vCPUs (AMD EPYC).", "r²SCAN relaxation (8 atoms, 400 k-points, 4 steps): 16 s on 4 vCPUs (AMD EPYC).", "r²SCAN relaxation (8 atoms, 800 k-points, 6 steps): 15 s on 16 vCPUs (AMD EPYC).", "r²SCAN single point with band energies (8 atoms, 400 k-points, bands at 172 k-points): 20 s on 4 vCPUs (AMD EPYC).", "r²SCAN single point with density of states (8 atoms, 147 k-points, 1,176-point k-mesh for the density of states): 15 s on 4 vCPUs (AMD EPYC).", "r²SCAN+SOC single point with density of states (8 atoms, 147 k-points, 1,176-point k-mesh for the density of states): 9 s on 16 vCPUs (AMD EPYC).", "Together these used 27 vCPU-minutes."]}}